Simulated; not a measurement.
{"formula": "Sb2TeS2", "space_group": "R-3m", "property": "one free layer's structure and bands, and the energy to peel it off the crystal", "method": {"name": "r²SCAN+rVV10, with HSE06 for the gap that is marked so", "program": "dft", "known_error": "In our tests its exfoliation energies lay within the wide scatter of measurements for three crystals and 35% under the one measurement for a fourth, the gaps of 11 monolayers were on average a fifth narrower than tunnelling spectra give on a substrate (which itself narrows them), and the ionisation energies of three dichalcogenides were within 0.15 eV of the usual values on a substrate, so that with the narrow gaps their affinities came out 0.4 to 0.6 eV too large, while wide-gap BN's ionisation energy was 1.5 eV too small. Those tests were all without HSE06."}, "notes": ["Here k is in the reciprocal vectors of the layer's cell.", "The layer's other figures leave out spin–orbit coupling.", "The shortest contact between the crystal's layers is S–S.", "The layer was relaxed with about 14 Å of vacuum between its images, keeping its symmetry, and wasn't tested for distortions or unstable vibrations. Its cell is converged to about 0.3% by its stress, with any steps made between relaxations in fixed cells.", "The space group and the ground state are the bulk crystal's, as are the sizes of the errors in the later notes, though their warnings about the method hold for the layer too.", "The remaining notes are on the crystal's structure and ground state.", "Without spin–orbit coupling, a narrow gap in r²SCAN+rVV10 of a compound of Sb, Te, Hg or Tl can be too wide as well as too narrow.", "With spin–orbit coupling a gap in r²SCAN+rVV10 is usually too narrow, so it needn't be nearer the real one than the gap without."], "caution": "Some of these results are doubtful; see the notes after them.", "structure": {"free_layer": {"layer_group_in_its_standard_setting": "p-3m1", "cell": {"a": 4.011, "b": 4.011, "gamma": 120.0}, "columns": ["element", "x", "y", "height_Å"], "atoms": [["Sb", 0.6667, 0.3333, -2.112], ["Sb", 0.3333, 0.6667, 2.112], ["Te", 0.0, 0.0, 0.0], ["S", 0.3333, 0.6667, -3.466], ["S", 0.6667, 0.3333, 3.466]], "relaxed_in": "r²SCAN+rVV10"}, "bulk_crystal": {"cell": {"a": 4.026, "c": 28.829}, "sites": [["Sb", "6c", 0, 0, 0.4063], ["Te", "3a", 0, 0, 0], ["S", "6c", 0, 0, 0.2137]], "relaxed_in": "r²SCAN+rVV10", "starting_structure": "a calculated one from the Alexandria database"}}, "values": {"exfoliation_energy_meV_per_Å2": 18.5, "exfoliation_energy_meV_per_atom": 52, "layer_band_gap_eV": 1.24, "layer_gap_is_direct": false, "layer_least_direct_gap_eV": 1.37, "layer_valence_top_at": "a point near k = (0.17, 0.1)", "layer_conduction_bottom_at": "a point 0.2 of the way from Γ to M", "layer_band_gap_hse06_eV": 1.54, "layer_band_gap_with_spin_orbit_eV": 1.12, "layer_ionisation_energy_eV": 6.06, "layer_electron_affinity_eV": 4.82, "layer_magnetic_order": "none", "layer_thickness_between_outermost_nuclei_Å": 6.93, "layer_strain_when_freed_percent": -0.4, "layer_spacing_in_the_crystal_Å": 9.61, "shortest_contact_between_layers_Å": 3.57}, "ground_state": {"method": "r²SCAN+rVV10", "program": "dft", "energy_above_hull_meV_per_atom": 109, "magnetic_order": "none"}, "notes_on_the_results": {"notes": ["Where the edges lie is less sure than the gap, since other valleys may come close.", "In HSE06, by the DFT code, at the same positions and without spin–orbit coupling, the layer's gap is 1.54 eV, indirect by 0.10 eV. The crystal's gap in HSE06 is 1.19 eV.", "In the DFT code's r²SCAN+rVV10, the layer's gap is 1.12 eV with spin–orbit coupling and 1.24 eV without.", "The remaining notes are on the crystal's structure and ground state.", "Another structure of this formula, one built by analogy with a form of Sb₂TeSe₂, in space group R3m, lies 65 meV per atom below the crystal."]}, "run_times": {"this_property": ["r²SCAN+rVV10 single point, 8 runs (5 atoms): from 5 s (36 k-points, cell with vacuum) to 16 s (256 k-points) on 4 vCPUs (AMD EPYC), summing to 76 s.", "r²SCAN+rVV10 relaxation in a fixed cell, 3 runs (5 atoms, 64 k-points, cell with vacuum, 4 steps): 10 to 13 s each on 4 vCPUs (AMD EPYC), summing to 34 s.", "r²SCAN+rVV10 single point with band energies, 8 runs (5 atoms, 36 k-points, cell with vacuum): from 8 s (bands at 15 k-points) to 18 s (bands at 58 k-points) on 4 vCPUs (AMD EPYC), summing to 96 s.", "HSE06 single point with band energies, 2 runs (5 atoms): 19 s (121 k-points, bands at 7 k-points) and 26 s (98 k-points, bands at 3 k-points, cell with vacuum) on 16 vCPUs (AMD EPYC).", "r²SCAN+rVV10+SOC single point with band energies (5 atoms, 25 k-points, bands at 11 k-points, cell with vacuum): 20 s on 4 vCPUs (AMD EPYC).", "r²SCAN+rVV10+SOC single point with band energies (5 atoms, 25 k-points, with a search for the band edges over many further k-points, cell with vacuum): 8 s on 16 vCPUs (AMD EPYC).", "Together these used 29 vCPU-minutes."]}}